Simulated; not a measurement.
{"formula": "Ca4Zn", "space_group": "P-42_1c", "property": "optical response and colour of a metal", "method": {"name": "r²SCAN", "program": "dft", "known_error": "In our tests on 21 metals, its reflectance near 633 nm missed the measured one by 4 percentage points in the median, but by 19 to 28 in copper, TiN and AuAl₂, and in an earlier test by 38 in VN."}, "notes": ["The spectrum is that of independent particles, without local fields or spin–orbit coupling. The free electrons' damping isn't calculated, but taken as 0.1 eV. The transitions between bands are smeared by 0.1 eV, and their lifetimes, which would smooth peaks and dips, are left out.", "A reflectance is a flat surface's at normal incidence, and the colour is that of its mirror reflection in daylight. They and ε are means over polarisations. The film is free-standing and has that mean ε, and the sunlight is AM1.5G. The sphere is far smaller than the wavelength, and a value for a range is a mean over photon energy.", "The lowest plasmon is taken as the first energy at which ε₁ rises through zero with an ε₂ under 2, or under 5 if that zero is sharp. The strongest peak of energy loss can lie far higher."], "caution": "The crystal's structure or ground state is in some doubt; see the notes after the results.", "values": {"unscreened_plasma_energy_of_free_electrons_eV": 3.16, "polarisation_of_plasmon_and_onset": "none, as they are those of the mean ε", "lowest_plasmon_eV": 4.23, "interband_onset_eV": null, "width_of_clear_window_above_plasmon_eV": 0.0, "reflectance_percent": {"450 nm": 64, "550 nm": 71, "633 nm": 75, "650 nm": 76}, "permittivity_at_633_nm": {"ε1": -9.1, "ε2": 5.1}, "interband_ε2": {"0.5 eV": 83, "0.75 eV": 55, "1 eV": 27, "1.25 eV": 15, "1.5 eV": 9.4, "2 eV": 4.9, "3 eV": 2.2, "5 eV": 2.2}, "plasmonic_quality_−ε1/ε2_at_633_nm": 1.8, "colour_CIELAB": {"L*": 88, "a*": 1, "b*": 6, "C*": 6}, "sunlight_absorbed_by_an_opaque_piece_percent": 25, "daylight_through_a_10_nm_film_percent": 58, "width_of_hyperbolic_range_eV": 0.0, "absorption_of_a_small_sphere_in_water_um2_per_um3": {"400 to 700 nm": 66, "700 to 1350 nm": 4.7}, "mean_interband_ε2_from_800_to_2500_nm": 35}, "structure": {"cell": {"a": 6.95, "c": 7.428}, "sites": [["Ca", "8e", 0.1541, 0.267, 0.338], ["Zn", "2a", 0, 0, 0]], "relaxed_in": "r²SCAN", "starting_structure": "a calculated one from the Alexandria database"}, "ground_state": {"method": "r²SCAN", "program": "dft", "energy_above_hull_meV_per_atom": 37, "magnetic_order": "none"}, "notes_on_the_results": {"notes": ["The free electrons' plasma energy is 3.16 eV (3.1 across c and 3.2 along c). With the transitions between bands, the lowest plasmon lies at 4.23 eV, where the mean ε₁ rises through zero and ε₂, with the free electrons' part, is 1.9. By axis, the lowest plasmons are: 4.17 eV across c and 4.38 eV along c.", "Up to 8 eV, the mean ε₂ of the transitions between bands has a local peak of 4.1 at 5.6 eV. It is already over 1 at 0.3 eV, the lowest energy that is looked at, so no onset is given. It is over 1 at the plasmon, so no clear window, in which it would stay under 1, opens there.", "At 633 nm, depending on the polarisation, it reflects 74% across c and 77% along c, a contrast of 3 points.", "Between 0.5 and 5 eV, a small sphere of it in water absorbs with its most prominent peak at 3.00 eV, where its cross-section for each volume is 134 μm² per μm³ and ε is −3.3 + 2.2i for the polarisation that absorbs most. The sphere's plasmon needs ε₁ near −3.5 and a small ε₂.", "From 4.17 eV to 4.37 eV, ε₁ is negative for one polarisation and positive for another, and that is the widest of several such stretches. But to count as hyperbolic it has to be larger in size than ε₂ in both, and no such range is 0.05 eV wide. Within that stretch it comes nearest at 4.28 eV, where ε is 0.19 + 2.1i across c and −0.16 + 1.6i along c.", "The remaining notes are on the crystal's structure and ground state.", "Another structure of this formula, one from Alexandria in space group I4/mmm, lies 27 meV per atom below the crystal."]}, "run_times": {"this_property": ["r²SCAN single point with independent-particle optics (10 atoms, 192 k-points, 48-point k-mesh for the optics, 189 bands, k·p interpolation between the k-points): 3.2 min on 4 vCPUs (Intel Xeon)."]}}